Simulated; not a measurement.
{"formula": "La2AgP2O", "space_group": "C2/m", "property": "point defect", "of": {"defect": "S on O's site"}, "method": {"name": "DD-RSH-CAM supercell at one k-point, with the atoms held where r²SCAN left them after a search in PBEsol, and corrected for its size", "program": "VASP 6.6.1, with our DFT code for the band gap and the permittivities, and pydefect 0.10.1 for the correction"}, "notes": ["Charges from +2 to −2 were calculated, in a supercell of 48 atoms whose images lie 10.0 Å apart. There, at one mean-value k-point, away from Γ, VASP relaxed 15 defect structures with PBEsol, and then, with r²SCAN, the best at each charge that the defect held. A relaxation stops, often at its first step in the second functional, once it is predicted to gain under 4 meV more in the first or 8 meV in the second, and that gain is counted. One that runs out of steps may have up to 50 meV left. The size correction (after Kumagai and Oba) uses a static permittivity of 23 to 30 by axis, from our DFT code's perturbation theory with r²SCAN. That functional gives this crystal a direct gap of only 0.41 eV, so the permittivity is a rough one, from a coarse k-mesh that avoids the points of high symmetry.", "An electron that might trap itself beside it wasn't sought. Only the nearest neighbours are listed, so longer bonds may be left out.", "In our tests on nine oxides of Zn, Cd or main-group metals, DD-RSH-CAM's gap was always wider than the measured one, by 0.7 eV on average. So this gap may be too wide, and levels may lie nearer one edge or both than is given.", "The remaining notes are on the crystal's structure and ground state.", "r²SCAN puts Cu's and Ag's filled d levels too high, so such a compound's gap is typically 0.6 to 1.1 eV too narrow, and can close."], "caution": "Some of these results are doubtful; see the notes after them.", "structure": {"cell": {"a": 15.312, "b": 4.34, "c": 10.157, "beta": 131.01}, "sites": [["La", "4i", 0.1339, 0, 0.3119], ["La", "4i", 0.1726, 0, 0.7307], ["Ag", "4i", 0.4109, 0, 0.1223], ["P", "4i", 0.1517, 0, 0.0312], ["P", "4i", 0.454, 0, 0.55], ["O", "4i", 0.278, 0, 0.6286]], "relaxed_in": "r²SCAN", "starting_structure": "a calculated one, made by putting other elements into a structure from the Materials Project or the Crystallography Open Database and relaxing it with the learned potential PET-OMat"}, "values": {"host_band_gap_eV": 0.51, "stable_charges": [0], "transition_levels": []}, "ground_state": {"method": "r²SCAN", "program": "our DFT code", "energy_above_hull_meV_per_atom": 6, "magnetic_order": "none"}, "notes_on_the_results": {"notes": ["Those differ slightly, which adds to the error of any difference between the runs, and can by itself fail a check.", "VASP then ran DD-RSH-CAM on one of the defect's structures and on the perfect cell, with the atoms held. Those are the states that were stable in r²SCAN or might become so, and the hybrid hasn't tested any other charge. The valence-band top is the perfect cell's highest level, moved by r²SCAN's step from its k-point to the true top, and the gap of 0.5 eV is DD-RSH-CAM's by our DFT code. DD-RSH-CAM's share of exact exchange falls from 100% at short range to 9% at long range, which is the inverse of the crystal's electronic permittivity, and is half way between at 0.4 Å.", "The defect is neutral at every Fermi level, with no level found in the gap. No positive state was found to be stable in the gap. No negative state was found to be stable in the gap.", "Counting from the valence-band top, the study from r²SCAN's energies, in HSE06's gap of 0.6 eV, has no level in the gap.", "At a charge of 0, it has 4 La at 2.66 to 2.81 Å, 1 Ag at 3.14 Å and 1 P at 3.15 Å, where O had 4 La at 2.42 Å and 1 P at 3.27 Å, and lies 0.4 Å off the site.", "Much of the conduction-band bottom lies on La, whose 4f levels r²SCAN misplaces, so the defect's levels are less sure than usual."], "on_the_method": {"known_error": "This sort of defect wasn't checked systematically, but donors' levels deeper than 0.1 eV were 0.4 eV from measured ones on average, and anion vacancies' 0.2 eV."}}, "run_times": {"this_property": ["Our DFT code, r²SCAN DFPT permittivity and Born charges with their ground state (12 atoms, 160 k-points, further k-points of its own for the field's response): 98 s on 16 vCPUs (AMD EPYC).", "Our DFT code, RPA@r²SCAN dielectric matrix at one q-point with its ground state (12 atoms, 3 k-points, 1,062 empty bands, 150 eV screening cutoff): 32 s on 16 vCPUs (Intel Xeon).", "Our DFT code, DD-RSH-CAM single point, 2 runs (12 atoms, 72 k-points): 2.4 to 5.3 min each on 16 vCPUs (Intel Xeon).", "Our DFT code, DD-RSH-CAM's screened stand-in single point with band energies (12 atoms, 72 k-points, bands at 3 k-points): 4.5 min on 16 vCPUs (Intel Xeon).", "Our DFT code, r²SCAN single point (12 atoms, 40 k-points): 7 s on 4 vCPUs (Intel Xeon).", "Our DFT code, HSE06 single point with band energies (12 atoms, 72 k-points, bands at 3 k-points): 4.6 min on 16 vCPUs (Intel Xeon).", "Our DFT code, HSE06 single point (12 atoms, 72 k-points): 2.4 min on 16 vCPUs (Intel Xeon).", "Our DFT code, r²SCAN single point with band energies (12 atoms, 81 k-points, bands at 4 k-points): 13 s on 4 vCPUs (Intel Xeon).", "Our DFT code, r²SCAN DFPT permittivity and Born charges with their ground state (12 atoms, 45 k-points): 2.1 min on 16 vCPUs (Intel Xeon).", "Our DFT code, r²SCAN DFPT Γ-point phonons with their ground state (12 atoms, 45 k-points): 9.3 min on 16 vCPUs (Intel Xeon).", "pydefect, finite-size charge corrections, 12 runs: 2 to 3 s each on 4 vCPUs (AMD EPYC), summing to 30 s.", "Its runs, timed or not, include those on the perfect crystal, and the semilocal search for the defect's structures."]}}